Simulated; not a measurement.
{"formula": "CrGeRuO6", "space_group": "P4_2nm", "property": "Mössbauer parameters", "of": {"nucleus": "99Ru"}, "method": {"name": "r²SCAN", "program": "dft", "known_error": "In our tests its isomer shifts missed 11 measured ones by 0.06 mm/s on average, of a range of 1.9."}, "notes": ["The parameters are for atoms at rest. Velocities are for the γ ray of 89.4 keV. They are calculated without the U, on the structure and in the magnetic order that r²SCAN+U gave. The coupling is eQVzz, for the excited level's tabulated quadrupole moment Q of +231 mb (Stone, IAEA, INDC(NDS)-0833, 2021).", "The hyperfine field rests on the calculated magnetic order, leaves out its orbital and dipolar parts, which can be as large, and isn't given as a value. In our tests on two oxides, with parallel spins, it was 0.9 and 2.9 times the measured one.", "The isomer shift is against Ru metal, from the density at the nucleus by a straight line that is fitted to the measured shifts of 11 sites. Four of those are complex ions, which we calculated in salts of our own choice. We haven't compared this nucleus's calculated couplings with measured ones.", "The gradients are those of the magnetic state, whose order, uneven filling of the orbitals or slight distortion can give a site a gradient or an asymmetry that the structure's symmetry forbids.", "The gradient at Ru depends on how its open d shell is filled, which spin–orbit coupling, left out here, can change. In our tests on four salts of Fe with nearly degenerate d orbitals, the splittings were mostly 1.6 to 3 times too large.", "The remaining notes are on the crystal's structure and ground state.", "r²SCAN+U can choose the wrong magnetic order, or give one to a crystal that really has none."], "caution": "The crystal's structure or ground state is in some doubt; see the notes after the results.", "structure": {"cell": {"a": 4.512, "c": 8.808}, "sites": [["Cr", "2a", 0, 0, 0], ["Ge", "2a", 0, 0, 0.3326], ["Ru", "2a", 0, 0, 0.6699], ["O", "4c", 0.191, 0.191, 0.4967], ["O", "4c", 0.1914, 0.1914, 0.1714], ["O", "4c", 0.203, 0.203, 0.833]], "relaxed_in": "r²SCAN+U (U = 1 eV on Cr)", "starting_structure": "a calculated one from the Alexandria database"}, "values": {"sites": {"Ru": {"isomer_shift_mm_per_s": -0.02, "quadrupole_coupling_mm_per_s": 0.22, "Vzz_1e21_V_per_m2": 2.88, "asymmetry": 0.76, "Vzz_axis": "at right angles to c", "contact_hyperfine_field_T": null}}}, "ground_state": {"method": "r²SCAN+U", "program": "dft", "energy_above_hull_meV_per_atom": 15, "magnetic_order": "ferrimagnetic"}, "notes_on_the_results": {"notes": ["At Ru the calculation gives a contact hyperfine field of size 47.4 T.", "By Löwdin's projections, Ru's d orbitals hold 5.97 electrons, and dxy + dx²−y² − (dxz + dyz)/2 − dz² is +0.02, with z along the axis of Vzz. These counts move charge from anions to cations, so they compare only between sites with like neighbours, and to about 0.03 electron. A positive imbalance makes Vzz more positive, but uneven p orbitals, which aren't counted, often outweigh it.", "The remaining notes are on the crystal's structure and ground state.", "The electrons with a U may settle in several states, and this is the lowest that a search found in this cell.", "The crystal has moments on Ru, which has no U, and in our tests on such compounds so narrow a gap in r²SCAN+U was typically a seventh of HSE06's.", "The ground state leaves out spin–orbit coupling, which is strong on Ru, and can change or remove the moments, and with them the order and any gap."]}, "run_times": {"this_property": ["r²SCAN single point (18 atoms, 75 k-points, spin-polarised): 44 s on 4 vCPUs (Intel Xeon).", "r²SCAN single point, 2 runs (18 atoms, 486 k-points, spin-polarised): 44 to 86 s each on 16 vCPUs (Intel Xeon).", "r²SCAN single point with electric field gradients, 2 runs (18 atoms, spin-polarised): 53 s (486 k-points) and 61 s (980 k-points) on 16 vCPUs (Intel Xeon).", "Together these used 68 vCPU-minutes."]}}